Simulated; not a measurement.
{"formula": "LiMoFeAl", "space_group": "F-43m", "property": "Mössbauer parameters", "of": {"nucleus": "57Fe"}, "method": {"name": "r²SCAN", "program": "dft", "known_error": "In our tests its isomer shifts missed 37 measured ones by 0.07 mm/s on average, and its splittings were typically a quarter off, but far more in FeSi, FeP and FeSe and where d orbitals are nearly degenerate."}, "notes": ["The parameters are for atoms at rest. Velocities are for the γ ray of 14.41 keV.", "The isomer shift is against α-iron, at room temperature, from the density at the nucleus by a straight line that is fitted to the measured shifts of 37 sites.", "The remaining notes are on the crystal's structure and ground state.", "r²SCAN puts the magnetic metals Cr, Fe and Co too low in energy beside many of their compounds, so one that has been made can seem unstable, most of all where that element is among its competing phases."], "values": {"sites": {"Fe": {"isomer_shift_mm_per_s": -0.23, "quadrupole_splitting_mm_per_s": 0}}}, "structure": {"cell": {"a": 5.81}, "sites": [["Li", "4a", 0, 0, 0], ["Mo", "4c", 0.25, 0.25, 0.25], ["Fe", "4b", 0.5, 0.5, 0.5], ["Al", "4d", 0.75, 0.75, 0.75]], "relaxed_in": "r²SCAN", "starting_structure": "a calculated one from the Open Quantum Materials Database"}, "ground_state": {"method": "r²SCAN", "program": "dft", "energy_above_hull_meV_per_atom": 148, "magnetic_order": "none"}, "notes_on_the_results": {"notes": ["By Löwdin's projections, Fe's d orbitals hold 6.99 electrons. These counts move charge from anions to cations, so they compare only between sites with like neighbours, and to about 0.03 electron."]}, "run_times": {"this_property": ["r²SCAN single point with electric field gradients, 2 runs (4 atoms): 20 s (20×20×20 k-mesh) and 44 s (27×27×27 k-mesh) on 4 vCPUs (Intel Xeon).", "r²SCAN single point (4 atoms, 16×16×16 k-mesh): 14 s on 4 vCPUs (Intel Xeon).", "Together these used 5.2 vCPU-minutes."]}}